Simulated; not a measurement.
{"formula": "LaCo2Ga2B", "space_group": "P4/mmm", "property": "optical response and colour of a metal", "method": {"name": "r²SCAN", "program": "dft", "known_error": "In our tests on 21 metals, its reflectance near 633 nm missed the measured one by 4 percentage points in the median, but by 19 to 28 in copper, TiN and AuAl₂, and in an earlier test by 38 in VN."}, "notes": ["The spectrum is that of independent particles, without local fields or spin–orbit coupling. The free electrons' damping isn't calculated, but taken as 0.1 eV. The transitions between bands are smeared by 0.1 eV, and their lifetimes, which would smooth peaks and dips, are left out.", "A reflectance is a flat surface's at normal incidence, and the colour is that of its mirror reflection in daylight. They and ε are means over polarisations. The film is free-standing and has that mean ε, and the sunlight is AM1.5G. The sphere is far smaller than the wavelength, and a value for a range is a mean over photon energy.", "These are the figures of the magnetic order that is given, and can change much with that order. The plasma energy and colour can be far off if the moments are false. r²SCAN misplaces the f levels of La, so the transitions from or to them are unreliable.", "The lowest plasmon is taken as the first energy at which ε₁ rises through zero with an ε₂ under 2, or under 5 if that zero is sharp. The strongest peak of energy loss can lie far higher. Over 8 eV ε₁ often grazes zero, so the plasmon can be many eV wide, and another zero could have counted. Its energy hasn't been tested against measurement.", "The remaining notes are on the crystal's structure and ground state.", "r²SCAN puts the magnetic metals Cr, Fe and Co too low in energy beside many of their compounds, so one that has been made can seem unstable, most of all where that element is among its competing phases.", "r²SCAN can give a metal moments that are too large, or that the real one lacks, and can choose the wrong order."], "values": {"unscreened_plasma_energy_of_free_electrons_eV": 3.34, "least_unscreened_plasma_energy_over_polarisations_eV": 2.6, "polarisation_of_plasmon_and_onset": "across c", "lowest_plasmon_eV": 14.44, "interband_onset_eV": null, "reflectance_percent": {"450 nm": 43, "550 nm": 46, "633 nm": 47, "650 nm": 47}, "permittivity_at_633_nm": {"ε1": 5.6, "ε2": 17}, "interband_ε2": {"0.5 eV": 51, "0.75 eV": 28, "1 eV": 21, "1.25 eV": 21, "1.5 eV": 18, "2 eV": 17, "3 eV": 12, "5 eV": 9.1}, "colour_CIELAB": {"L*": 74, "a*": 1, "b*": 3, "C*": 3}, "sunlight_absorbed_by_an_opaque_piece_percent": 50, "daylight_through_a_10_nm_film_percent": 28, "width_of_hyperbolic_range_eV": 0.0, "absorption_of_a_small_sphere_in_water_um2_per_um3": {"400 to 700 nm": 15, "700 to 1350 nm": 6.2}, "mean_interband_ε2_from_800_to_2500_nm": 26}, "structure": {"cell": {"a": 4.009, "c": 5.648}, "sites": [["La", "1a", 0, 0, 0], ["Co", "2e", 0, 0.5, 0.5], ["Ga", "2h", 0.5, 0.5, 0.2493], ["B", "1b", 0, 0, 0.5]], "relaxed_in": "r²SCAN", "starting_structure": "a calculated one from the Alexandria database"}, "ground_state": {"method": "r²SCAN", "program": "dft", "energy_above_hull_meV_per_atom": 81, "magnetic_order": "ferromagnetic"}, "notes_on_the_results": {"notes": ["The free electrons' plasma energy is 3.34 eV (3.7 across c and 2.6 along c). The plasmon is given for light polarised across c, where the crystal conducts best. That polarisation's ε₁ first rises through zero at 0.99 eV, but with an ε₂ of 23 that is too damped to count as a plasmon. The lowest zero that is sharp, or has little loss, is the plasmon at 14.44 eV.", "For light polarised across c, the ε₂ of the transitions between bands is already over 1 at 0.3 eV, the lowest energy that is looked at, so no onset is given. A clear window, in which it stays under 1 just above the plasmon, is looked for only where the plasmon lies under 5 eV.", "The absorption of a small sphere of it in water has no strong, clear peak between 0.5 and 5 eV, but rises to 54 μm² per μm³ by 5 eV. The sphere's plasmon needs ε₁ near −3.5 and a small ε₂.", "From 4.55 eV to 5.11 eV, ε₁ is negative for one polarisation and positive for another, and that is the widest of several such stretches. But to count as hyperbolic it has to be larger in size than ε₂ in both, and no such range is 0.05 eV wide. Within that stretch it comes nearest at 4.72 eV, where ε is 0.68 + 9.4i across c and −4.2 + 11i along c."]}, "run_times": {"this_property": ["r²SCAN single point with independent-particle optics (6 atoms, 864 k-points, 90 bands, k·p interpolation between the k-points, spin-polarised): 1.7 min on 4 vCPUs (AMD EPYC)."]}}